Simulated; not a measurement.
{"series": "A free film of a compound in the phase α (corundum, R-3c) with (01-12) faces, 14 layers of cations thick, at its crystal's own lattice, bare", "what_changes": "the compound", "about": "These values are gathered from the members' own records, and the series may have further members that aren't given here. A pair of members is compared in the methods that have both. The methods disagree on it if two put it in opposite orders, each by more than any stated margin, and it's otherwise too close to tell if one is within that margin. Signs are counted likewise. A percentage is null where the mean size is within the margin. Agreement between methods doesn't show that they're right.", "quantities": [{"quantity": "the mean surface energy of its two faces, in J/m²", "methods_and_checks": ["Single points, in VASP unless another code is named, on r²SCAN+rVV10 structures that the learned potential PET-MAD searched, at 0 K with static nuclei. One-shot HSE06 is HSE06's energy and levels on r²SCAN+rVV10's orbitals, without self-consistency. r²SCAN+rVV10's bare surface energies, as means over Wulff shapes, against 17 measured on oxides, nearly all by calorimetry on powders: 28% off on average (our mark is 25%), and 7 are too large in size; the changes between them are 79% off (mark 50%), and 37 of 49 go the right way. This missed our marks. The measurements disagree too: monoclinic ZrO2 has 3.45 J/m² by its heat of solution (Radha et al., 2009), and 1.93 by that of adsorbing water (Drazin and Castro, 2015). r²SCAN+rVV10's shifts of the outer atoms, against 18 from diffraction on TiO2, Al2O3, MgO and ZnO: 64% off on average (our mark is 40%), and 12 are too large in size; 16 of 18 have the right sign. This missed our marks. A search with twice the effort, from another seed, found a lower form, by over 0.02 J/m², in 0 of 40 bare films that keep their phase. The largest gain was 0.00 J/m², or 0% of their mean surface energy. The records give the forms so found, but a film with no such start may have missed as much."], "members": [{"member": "Al2O3", "r²SCAN+rVV10": 2.187, "r²SCAN": 1.952, "PBEsol": 1.834, "LDA": 2.031, "one-shot HSE06": 1.798}, {"member": "Ga2O3", "r²SCAN+rVV10": 1.782, "r²SCAN": 1.535, "PBEsol": 1.392, "LDA": 1.598, "one-shot HSE06": 1.392}], "agreement": {"margin": 0.02, "all methods": {"on_each_member's_sign": {"agree": 2, "disagree": 0}, "on_each_pair's_order": {"agree": 1, "disagree": 0}}, "r²SCAN against r²SCAN+rVV10": {"on_each_member's_sign": {"agree": 2, "disagree": 0}, "on_each_pair's_order": {"agree": 1, "disagree": 0}, "mean_difference": -0.241, "mean_absolute_difference_as_percent_of_the_mean_size": 12.1, "mean_absolute_difference_in_changes_between_members_as_percent_of_their_mean_size": 3.0}, "PBEsol against r²SCAN+rVV10": {"on_each_member's_sign": {"agree": 2, "disagree": 0}, "on_each_pair's_order": {"agree": 1, "disagree": 0}, "mean_difference": -0.371, "mean_absolute_difference_as_percent_of_the_mean_size": 18.7, "mean_absolute_difference_in_changes_between_members_as_percent_of_their_mean_size": 9.1}, "LDA against r²SCAN+rVV10": {"on_each_member's_sign": {"agree": 2, "disagree": 0}, "on_each_pair's_order": {"agree": 1, "disagree": 0}, "mean_difference": -0.17, "mean_absolute_difference_as_percent_of_the_mean_size": 8.6, "mean_absolute_difference_in_changes_between_members_as_percent_of_their_mean_size": 6.9}, "one-shot HSE06 against r²SCAN+rVV10": {"on_each_member's_sign": {"agree": 2, "disagree": 0}, "on_each_pair's_order": {"agree": 1, "disagree": 0}, "mean_difference": -0.389, "mean_absolute_difference_as_percent_of_the_mean_size": 19.6, "mean_absolute_difference_in_changes_between_members_as_percent_of_their_mean_size": 0.2}}}, {"quantity": "the film's energy over the compound's usual crystal, in meV per cation", "methods_and_checks": ["Single points, in VASP unless another code is named, on r²SCAN+rVV10 structures that the learned potential PET-MAD searched, at 0 K with static nuclei. One-shot HSE06 is HSE06's energy and levels on r²SCAN+rVV10's orbitals, without self-consistency. r²SCAN+rVV10's bare surface energies, as means over Wulff shapes, against 17 measured on oxides, nearly all by calorimetry on powders: 28% off on average (our mark is 25%), and 7 are too large in size; the changes between them are 79% off (mark 50%), and 37 of 49 go the right way. This missed our marks. The measurements disagree too: monoclinic ZrO2 has 3.45 J/m² by its heat of solution (Radha et al., 2009), and 1.93 by that of adsorbing water (Drazin and Castro, 2015). r²SCAN+rVV10's shifts of the outer atoms, against 18 from diffraction on TiO2, Al2O3, MgO and ZnO: 64% off on average (our mark is 40%), and 12 are too large in size; 16 of 18 have the right sign. This missed our marks. A search with twice the effort, from another seed, found a lower form, by over 0.02 J/m², in 0 of 40 bare films that keep their phase. The largest gain was 0.00 J/m², or 0% of their mean surface energy. The records give the forms so found, but a film with no such start may have missed as much."], "members": [{"member": "Al2O3", "r²SCAN+rVV10": 237.0, "r²SCAN": 211.5, "PBEsol": 198.7, "LDA": 220.1, "one-shot HSE06": 194.9}, {"member": "Ga2O3", "r²SCAN+rVV10": 209.9, "r²SCAN": 210.4, "PBEsol": 189.7, "LDA": 183.2, "one-shot HSE06": 237.4}], "agreement": {"margin": 3.0, "all methods": {"on_each_member's_sign": {"agree": 2, "disagree": 0}, "on_each_pair's_order": {"agree": 0, "disagree": 1}}, "r²SCAN against r²SCAN+rVV10": {"on_each_member's_sign": {"agree": 2, "disagree": 0}, "on_each_pair's_order": {"agree": 0, "disagree": 0, "too_close_to_tell": 1}, "mean_difference": -12.5, "mean_absolute_difference_as_percent_of_the_mean_size": 5.8, "mean_absolute_difference_in_changes_between_members_as_percent_of_their_mean_size": 95.9}, "PBEsol against r²SCAN+rVV10": {"on_each_member's_sign": {"agree": 2, "disagree": 0}, "on_each_pair's_order": {"agree": 1, "disagree": 0}, "mean_difference": -29.3, "mean_absolute_difference_as_percent_of_the_mean_size": 13.1, "mean_absolute_difference_in_changes_between_members_as_percent_of_their_mean_size": 66.8}, "LDA against r²SCAN+rVV10": {"on_each_member's_sign": {"agree": 2, "disagree": 0}, "on_each_pair's_order": {"agree": 1, "disagree": 0}, "mean_difference": -21.8, "mean_absolute_difference_as_percent_of_the_mean_size": 9.8, "mean_absolute_difference_in_changes_between_members_as_percent_of_their_mean_size": 36.2}, "one-shot HSE06 against r²SCAN+rVV10": {"on_each_member's_sign": {"agree": 2, "disagree": 0}, "on_each_pair's_order": {"agree": 0, "disagree": 1}, "mean_difference": -7.3, "mean_absolute_difference_as_percent_of_the_mean_size": 15.6, "mean_absolute_difference_in_changes_between_members_as_percent_of_their_mean_size": 256.8}}}, {"quantity": "the film's gap, in eV", "methods_and_checks": ["Single points, in VASP unless another code is named, on r²SCAN+rVV10 structures that the learned potential PET-MAD searched, at 0 K with static nuclei. One-shot HSE06 is HSE06's energy and levels on r²SCAN+rVV10's orbitals, without self-consistency. The crystals' ionisation energies in HSE06, one-shot or self-consistent, against 9 from photoemission on oxides and GaN: 7% off on average (our mark is 10%), and 3 are too large in size; the changes between them are 71% off (mark 50%), and 24 of 27 go the right way. This missed our marks. A search with twice the effort, from another seed, found a lower form, by over 0.02 J/m², in 0 of 40 bare films that keep their phase. The largest gain was 0.00 J/m², or 0% of their mean surface energy. The records give the forms so found, but a film with no such start may have missed as much. One-shot gaps are wider than self-consistent ones by 10% in TiO2, 32% in CeO2, and within 5% of them in our other compounds that had both."], "members": [{"member": "Al2O3", "r²SCAN+rVV10": 4.86, "one-shot HSE06": 5.87}, {"member": "Ga2O3", "r²SCAN+rVV10": 2.99, "one-shot HSE06": 4.11}], "agreement": {"margin": 0.05, "one-shot HSE06 against r²SCAN+rVV10": {"on_each_member's_sign": {"agree": 2, "disagree": 0}, "on_each_pair's_order": {"agree": 1, "disagree": 0}, "mean_difference": 1.06, "mean_absolute_difference_as_percent_of_the_mean_size": 27.1, "mean_absolute_difference_in_changes_between_members_as_percent_of_their_mean_size": 5.9}}}, {"quantity": "the crystal's ionisation energy through the film's faces, as their mean, in eV", "methods_and_checks": ["Single points, in VASP unless another code is named, on r²SCAN+rVV10 structures that the learned potential PET-MAD searched, at 0 K with static nuclei. One-shot HSE06 is HSE06's energy and levels on r²SCAN+rVV10's orbitals, without self-consistency. The crystals' ionisation energies in HSE06, one-shot or self-consistent, against 9 from photoemission on oxides and GaN: 7% off on average (our mark is 10%), and 3 are too large in size; the changes between them are 71% off (mark 50%), and 24 of 27 go the right way. This missed our marks. A search with twice the effort, from another seed, found a lower form, by over 0.02 J/m², in 0 of 40 bare films that keep their phase. The largest gain was 0.00 J/m², or 0% of their mean surface energy. The records give the forms so found, but a film with no such start may have missed as much. One-shot gaps are wider than self-consistent ones by 10% in TiO2, 32% in CeO2, and within 5% of them in our other compounds that had both."], "members": [{"member": "Al2O3", "r²SCAN+rVV10": 7.32, "one-shot HSE06": 8.13}, {"member": "Ga2O3", "r²SCAN+rVV10": 7.32, "one-shot HSE06": 8.1}], "agreement": {"margin": 0.05, "one-shot HSE06 against r²SCAN+rVV10": {"on_each_member's_sign": {"agree": 2, "disagree": 0}, "on_each_pair's_order": {"agree": 0, "disagree": 0, "too_close_to_tell": 1}, "mean_difference": 0.795, "mean_absolute_difference_as_percent_of_the_mean_size": 10.9, "mean_absolute_difference_in_changes_between_members_as_percent_of_their_mean_size": null}}}, {"quantity": "the mean surface stress, in N/m", "methods_and_checks": ["Single points, in VASP unless another code is named, on r²SCAN+rVV10 structures that the learned potential PET-MAD searched, at 0 K with static nuclei. One-shot HSE06 is HSE06's energy and levels on r²SCAN+rVV10's orbitals, without self-consistency. It hasn't been checked against measurements. A search with twice the effort, from another seed, found a lower form, by over 0.02 J/m², in 0 of 40 bare films that keep their phase. The largest gain was 0.00 J/m², or 0% of their mean surface energy. The records give the forms so found, but a film with no such start may have missed as much."], "members": [{"member": "Al2O3", "r²SCAN+rVV10": 0.74}, {"member": "Ga2O3", "r²SCAN+rVV10": 0.63}]}]}